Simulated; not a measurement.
{"formula": "Sc(OH)2Cl", "space_group": "P2_1/m", "property": "refractive index and optical absorption", "method": {"name": "r²SCAN+rVV10 by independent particles, moved to HSE06's gap, without excitons, local fields, phonons or spin–orbit coupling", "program": "dft", "known_error": "In our tests on 54 crystals with direct gaps over 1.2 eV, it missed the refractive index measured below the gap by 3% on average, while Abbe numbers were about a quarter too high, and absorption near the edge was often only half the measured."}, "notes": ["Local fields would lower the index and the absorption most for light polarised perpendicular to its layers. In our tests on four layered semiconductors, that index less the one within the layers was 0.2 to 0.6 too high, so a large birefringence may be half the real one, and a small one many times too small or of the wrong sign.", "The remaining notes are on the crystal's structure and ground state.", "The gap in r²SCAN+rVV10 is typically 20 to 30% too narrow, by our tests."], "structure": {"cell": {"a": 5.992, "b": 3.312, "c": 6.431, "beta": 103.22}, "sites": [["Sc", "2e", 0.2261, 0.25, 0.4034], ["O", "2e", 0.038, 0.25, 0.6566], ["O", "2e", 0.6078, 0.25, 0.4081], ["H", "2e", 0.1185, 0.25, 0.8059], ["H", "2e", 0.6307, 0.25, 0.2636], ["Cl", "2e", 0.721, 0.25, 0.9129]], "relaxed_in": "r²SCAN+rVV10", "starting_structure": "a calculated one from the Open Quantum Materials Database"}, "values": {"refractive_index_at_long_wavelengths": 1.89, "electronic_permittivity": 3.57, "refractive_index_at_589_nm": 1.92, "refractive_index_at_589_nm_by_polarisation": {"at 25° from a": 1.85, "along b": 1.95, "at 12° from c": 1.97}, "birefringence_at_long_wavelengths": 0.113, "birefringence_at_589_nm": 0.122, "abbe_number": 41, "onset_of_direct_absorption_at_1_per_μm_eV": 5.53, "onset_above_band_gap_eV": 0.42, "onset_of_direct_absorption_at_10_per_μm_eV": 6.34, "direct_absorption_at_589_nm_per_μm": 0, "efficiency_of_an_ideal_solar_cell_0.5_μm_thick_by_direct_absorption_percent": 0.0}, "ground_state": {"method": "r²SCAN+rVV10", "program": "dft", "energy_above_hull_meV_per_atom": 3, "magnetic_order": "none"}, "notes_on_the_results": {"notes": ["Every transition is moved up by 1.22 eV, which makes the least direct gap 5.11 eV, as in HSE06. That is also its band gap.", "The transition across r²SCAN+rVV10's least direct gap, at Γ, is forbidden or nearly so: its Kane energy 2|p|²/m is under 0.01 eV. The first transition at that point whose mean Kane energy is 1 eV or more lies 1.64 eV higher.", "Direct absorption that is under 1 per μm, but can still matter in a thick piece, begins at the least direct gap of 5.11 eV.", "Some polarisation reaches 1 per μm at 5.42 eV, and at 5.79 eV all of them do, a spread of 0.37 eV. The first polarisation lies along b and the last at 36° from a, 90° apart.", "Up to 12 eV, the mean ε₂, smoothed by 0.1 eV, has a peak of 5.2 at 7.9 eV.", "The onsets share the error of HSE06's gap. In our tests on crystals other than halides to which it gave 4 to 6 eV, HSE06 missed 14 measured band gaps by 0.4 eV on average, nearly always too narrow, and 28 edges of absorption by as much, either way."]}, "run_times": {"this_property": ["HSE06 single point with band energies (12 atoms, 50 k-points, bands at 4 k-points): 11 s on 16 vCPUs (Intel Xeon).", "r²SCAN+rVV10 single point with independent-particle optics (12 atoms, 140 k-points, 70-point k-mesh for the optics, 73 bands, k·p interpolation between the k-points): 34 s on 4 vCPUs (Intel Xeon).", "r²SCAN+rVV10 single point with independent-particle optics (12 atoms, 140 k-points, 1 k-point for the optics, 30 empty bands): 19 s on 4 vCPUs (Intel Xeon).", "Together these used 6.5 vCPU-minutes."]}}